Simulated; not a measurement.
{"formula": "RbTlIBr", "space_group": "P4/mmm", "property": "electric field gradients and quadrupole couplings", "method": {"name": "r²SCAN+rVV10", "program": "dft", "known_error": "In our tests on 74 crystals, 83 quadrupole couplings of various elements lay typically 10% from the measured ones, and within 25% four times in five, though small ones can be far off."}, "notes": ["The gradients are for atoms at rest. Vzz is the tensor's principal value of largest size. A coupling is the size of eQVzz/h, for the isotope's tabulated quadrupole moment Q (Stone, IAEA, INDC(NDS)-0833, 2021).", "Spin–orbit coupling is left out, which can move the gradients at and beside Tl and I. In our tests it moved some heavy elements' by next to nothing, and Bi's in Bi₂Se₃ by over half.", "We haven't compared a gradient at Tl with measurement, so the known error doesn't cover it.", "The remaining notes are on the crystal's structure and ground state.", "Without spin–orbit coupling, the gap in r²SCAN+rVV10 of a halide of Tl or Pb is typically about 10% too narrow.", "With spin–orbit coupling a gap in r²SCAN+rVV10 is usually too narrow, so it needn't be nearer the real one than the gap without."], "values": {"sites": {"Rb": {"Vzz_1e21_V_per_m2": 0.43, "asymmetry": 0.0, "isotope": "87Rb", "quadrupole_coupling_size_MHz": 1.39, "highest_NQR_line_MHz": 0.697}, "Tl": {"Vzz_1e21_V_per_m2": -9.4, "asymmetry": 0.0}, "I": {"Vzz_1e21_V_per_m2": 11.5, "asymmetry": 0.0, "isotope": "127I", "quadrupole_coupling_size_MHz": 191, "highest_NQR_line_MHz": 57.2}, "Br": {"Vzz_1e21_V_per_m2": -6.34, "asymmetry": 0.0, "Vzz_axis": "along c (towards a neighbouring Rb)", "isotope": "79Br", "quadrupole_coupling_size_MHz": 47.3, "highest_NQR_line_MHz": 23.7}}}, "structure": {"cell": {"a": 4.94, "c": 6.879}, "sites": [["Rb", "1a", 0, 0, 0], ["Tl", "1d", 0.5, 0.5, 0.5], ["I", "1c", 0.5, 0.5, 0], ["Br", "1b", 0, 0, 0.5]], "relaxed_in": "r²SCAN+rVV10", "starting_structure": "a calculated one from the Alexandria database"}, "ground_state": {"method": "r²SCAN+rVV10", "program": "dft", "energy_above_hull_meV_per_atom": 59, "magnetic_order": "none"}, "notes_on_the_results": {"notes": ["By Löwdin's projections, Br's p orbital along the axis of Vzz holds 1.92 electrons, and the two across it 1.81 each on average. These counts move charge from anions to cations, so they compare only between sites with like neighbours, and to about 0.03 electron. In our tests an imbalance of under 0.2 electron followed the gradient poorly."]}, "run_times": {"this_property": ["r²SCAN+rVV10 single point with electric field gradients (4 atoms, 216 k-points): 12 s on 4 vCPUs (Intel Xeon).", "r²SCAN+rVV10 single point (4 atoms, 216 k-points): 14 s on 4 vCPUs (Intel Xeon).", "Together these used 1.7 vCPU-minutes."]}}